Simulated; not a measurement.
{"formula": "BaTaNbS6", "space_group": "P3", "property": "relaxed structure and formation energy", "method": {"name": "r²SCAN+rVV10", "program": "dft", "known_error": "On compounds with a large volume per atom in our tests, it missed measured formation enthalpies by 0.06 eV per atom and volumes by 1.7% on average. Its competing phases and elements may have used one too. Put on one zero, their energies agreed within 0.13 meV per atom in nine of ten, but about one magnetic run in fifty ended in another state."}, "notes": ["A learned potential took the relaxation's first steps, and DFT finished it. No distortion of lower symmetry was looked for, except any that an order of spins or orbitals brings, so the crystal may be unstable against one.", "The values with spin–orbit coupling rest on a further run, with no atom moved. All the others leave it out.", "The hull is built from a list of measured and predicted phases of these elements, in the same method. Most of those were relaxed by a learned potential and then loosely by DFT, which in a few left the potential's cell as it was.", "In our tests the cohesive energies of 22 transition metals missed by 0.4 eV per atom on average, and a compound carries its elements' errors in proportion.", "A label such as S1 counts that element's sites, in the structure's order.", "The formation energy is relative to bcc Ba, bcc Ta, bcc Nb and orthorhombic S₈.", "Our list of phases has no other structure of this formula, so none was compared.", "The gap in r²SCAN+rVV10 is typically 20 to 30% too narrow, by our tests."], "caution": "Some of these results are doubtful; see the notes after them.", "structure": {"cell": {"a": 6.335, "c": 6.305}, "sites": [["Ba", "1a", 0, 0, 0], ["Ta", "1b", "1/3", "2/3", 0.3879], ["Nb", "1c", "2/3", "1/3", 0.4125], ["S", "3d", 0.0043, 0.3545, 0.6054], ["S", "3d", 0.478, 0.4741, 0.1413]], "relaxed_in": "r²SCAN+rVV10", "before_relaxation": {"source": "a calculated one from the Alexandria database", "space_group": "P3", "cell": {"a": 6.458, "c": 6.8}, "sites": [["Ba", "1a", 0, 0, 0], ["Ta", "1b", "1/3", "2/3", 0.4501], ["Nb", "1c", "2/3", "1/3", 0.5355], ["S", "3d", 0.0128, 0.3936, 0.7014], ["S", "3d", 0.4049, 0.3942, 0.2765]]}}, "values": {"formation_energy_eV_per_atom": -1.377, "energy_above_hull_meV_per_atom": 69, "cohesive_energy_eV_per_atom": 5.35, "band_gap_eV": 1.28, "gap_is_direct": false, "least_direct_gap_eV": 1.48, "density_g_per_cm3": 4.57, "volume_Å3_per_atom": 24.35, "magnetic_order": "none", "formation_energy_with_spin_orbit_eV_per_atom": -1.376, "band_gap_with_spin_orbit_eV": 1.22, "least_direct_gap_with_spin_orbit_eV": 1.42, "dimensions_of_bonding": 3, "is_polar": true, "nearest_neighbours_Å": {"Nb–S": 2.41, "Ta–S": 2.42, "Ba–S": 3.14}, "neighbours": {"Ba": "9 S (3 at 3.14, 3 at 3.34 and 3 at 3.44 Å)", "Ta": "6 S (3 at 2.42 and 3 at 2.45 Å)", "Nb": "6 S (3 at 2.41 and 3 at 2.49 Å)", "S1": "1 Nb at 2.41 Å, 1 Ta at 2.45 Å (Nb–S–Ta 98°) and 1 Ba at 3.34 Å", "S2": "1 Ta at 2.42 Å, 1 Nb at 2.49 Å (Ta–S–Nb 96°) and 2 Ba at 3.14 and 3.44 Å"}, "shortest_distances_of_other_pairs_Å": {"Ta–Nb": 3.66}, "lowest_mixture_of_other_formulas": [{"formula": "Ba5Ta4S15", "space_group": "C2/m", "share_of_atoms": 0.533, "formation_energy_eV_per_atom": -1.766, "structure_is_from": "our own calculations"}, {"formula": "NbS2", "space_group": "P6_3/mmc", "share_of_atoms": 0.2, "formation_energy_eV_per_atom": -1.225, "structure_is_from": "the Materials Project"}, {"formula": "NbS3", "space_group": "P2_1/m", "share_of_atoms": 0.178, "formation_energy_eV_per_atom": -0.973, "structure_is_from": "the Materials Project"}, {"formula": "TaS3", "space_group": "P2_1/m", "share_of_atoms": 0.089, "formation_energy_eV_per_atom": -0.964, "structure_is_from": "the Materials Project"}], "energy_above_that_mixture_meV_per_atom": 69}, "notes_on_the_results": {"notes": ["The crystal's relaxation moved far from the starting structure.", "Through its 9 S, Ba shares edges with 3 Ta and 3 Nb, and corners with 6 Ba, 3 Ta and 3 Nb. Through its 6 S, Ta shares edges with 3 Ba and 3 Nb, and corners with 3 Ba. Through its 6 S, Nb shares edges with 3 Ba and 3 Ta, and corners with 3 Ba.", "No moments survive from a start with parallel spins.", "The band gap is indirect, from Γ to M. The least direct gap lies at a point near k = (0, 0.32, 0.02). Here k is in the reciprocal axes of the conventional cell."]}, "run_times": {"relaxation_and_ground_state": ["The learned potential PET-MAD, first guess at the structure, which DFT may not use (9 atoms): 11 s on 4 vCPUs (AMD EPYC).", "r²SCAN+rVV10 single point, 3 runs (9 atoms): from 9 s (36 k-points) to 18 s (180 k-points) on 4 vCPUs (AMD EPYC), summing to 45 s.", "r²SCAN+rVV10 relaxation, 2 runs (9 atoms, 4×4×4 k-mesh): 6 s (2 steps) and 15 s (13 steps) on 16 vCPUs (AMD EPYC).", "r²SCAN+rVV10 single point with band energies (9 atoms, 4×4×4 k-mesh, bands at 70 k-points): 11 s on 16 vCPUs (AMD EPYC).", "r²SCAN+rVV10 single point with band energies, 3 runs (9 atoms, 4×4×4 k-mesh): from 12 s (bands at 15 k-points) to 17 s (bands at 42 k-points) on 4 vCPUs (AMD EPYC), summing to 45 s.", "r²SCAN+rVV10+SOC single point with band energies (9 atoms, 36 k-points, bands at 9 k-points): 12 s on 16 vCPUs (AMD EPYC).", "Together these used 18 vCPU-minutes."]}}